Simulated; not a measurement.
{"subject": "Segregation of Sb in place of Si to the (211) twin boundary of WSi2 (C11b)", "series": ["Guests in place of Si at the (211) twin boundary of WSi2 (C11b), in which the guest changes", "Sb in place of Si at the grain boundaries of WSi2 (C11b), in which the boundary changes"], "method": "Plane-wave PAW r²SCAN, at a cutoff of 330 eV, with no spin–orbit coupling, zero-point energy or entropy. The periodic cell has 162 sites and one guest for every 0.85 nm² of the boundary, 8.4 Å from its images. Its size is fixed, and its second boundary, whose atoms are held, is 12.9 Å away. The learned potential PET-MAD proposed forms at the boundary from 47 starts. r²SCAN relaxed 6 of those forms, mostly the likeliest to be lowest. The perfect crystal, in a cell of 81 sites, was searched likewise. Throughout, the perfect crystal included, the guest replaces one Si atom. It may prefer another sort of site, which isn't compared here. A guest beside a vacancy wasn't tried, and a large one may lie lower there. Relaxations ran to 0.015 eV/Å, looser than the program's default, on 4 k-points with a Gaussian smearing of 0.25 eV. Each energy is a single point on 27 k-points, at a smearing of 0.15 eV, with a search for lower electronic states, extrapolated to no smearing. In those the program solves a few k-points and interpolates to the rest, which isn't its default, and the search's trials take a coarser mesh. The other cells' meshes are about as dense. The other methods are such single points on r²SCAN's lowest structures, scaled to their own volume of WSi2: PBEsol (330 eV, lengths × 0.9988) and RPBE (330 eV, lengths × 1.011). Neighbours are an element's atoms up to 1.25 times as far as its nearest. A segregation energy is a form's energy less that of the guest's lowest form in the perfect crystal, so a negative one means that the boundary binds it. The perfect crystal's lowest form was also relaxed in r²SCAN in a cell of 432 sites. That changes its lowest energy by -0.06 eV in r²SCAN, -0.04 eV in PBEsol and -0.04 eV in RPBE, and the segregation energies count from there. Whether the guest would dissolve or precipitate isn't tested.", "known_errors": "In our tests on 6 cases in conducting compounds, twice the area moved the lowest segregation energy by 0.03 eV on average (3% of the mean size, and at most 0.05 eV), and the change in the work of separation by 0.02 eV on average (2% of the mean size, and at most 0.03 eV). Harder searches on other potentials found a form over 0.05 eV lower, in the bulk or at the boundary, in 1 of 20 random cases, and on the faces in 1 of 20. The wider cells were of NiAl, RuAl and TiN, the searches were in those, ZrN and TaN, and neither had a silicide or an antisite. In MoSi2 and WSi2 a defect's energy can converge slowly with the cell's size. So a weak binding's sign may differ at a lower coverage. ", "lab_check": "Too few measurements could be compared to pass or fail our segregation energies in conducting compounds. Against the only one, a loosely measured free energy in NiAl, r²SCAN bound the guest too strongly, by 438% of the measured size.", "clean_boundary": {"method": "r²SCAN", "crystal": "C11b", "disorientation_deg": 42.16, "energy_J_m2": 1.596, "excess_volume_A": 0.22, "work_of_separation_J_m2": 3.33, "roomiest_hole_radius_A": 2.23, "roomiest_hole_radius_in_the_bulk_A": 1.74, "repeat_in_coincidence_cells": 1, "found_by": "A search of 1,173 trials on interatomic potentials, ranked by the learned PET-MAD, varied the grains' slide, the boundary's number of atoms and its repeat, at the crystal's composition. r²SCAN relaxed the lowest candidates, and this is the lowest of those that ended soundly, or the simplest that ties with it."}, "in_the_perfect_crystal": [{"form": "in place of Si", "r²SCAN": {"site_without_the_guest": {"neighbours": "9 Si at a mean 2.88 Å and 5 W at a mean 2.61 Å", "Voronoi_volume_A3": 13.4}, "guest_to_neighbours_A": {"W": [2.64, 2.68, 2.68, 2.68, 2.68], "Si": [2.69, 2.71, 2.71, 2.71, 2.71, 3.23, 3.23, 3.23, 3.23]}, "guest_Voronoi_volume_A3": 14.5, "largest_move_of_the_host_A": 0.1, "guest_Bader_charge_e": -0.04}}], "at_the_boundary": [{"form": "in place of Si, on the plane (the roomiest site)", "such_places_per_nm2": 3.51, "r²SCAN": {"site_without_the_guest": {"neighbours": "7 Si at a mean 2.82 Å and 6 W at a mean 2.87 Å", "Voronoi_volume_A3": 15.3}, "guest_to_neighbours_A": {"Si": [2.67, 2.77, 2.77, 2.8, 2.8, 3.17, 3.17], "W": [2.75, 2.75, 2.75, 2.76, 3.23, 3.24]}, "guest_Voronoi_volume_A3": 16.4, "largest_move_of_the_host_A": 0.18, "guest_Bader_charge_e": 0.04, "segregation_energy_eV": -1.18}}, {"form": "in place of Si, 1.2 Å from the plane", "such_places_per_nm2": 7.02, "r²SCAN": {"site_without_the_guest": {"neighbours": "5 Si at a mean 2.59 Å and 4 W at a mean 2.59 Å", "Voronoi_volume_A3": 13.9}, "guest_to_neighbours_A": {"Si": [2.48, 2.69, 2.73, 2.81, 2.84], "W": [2.65, 2.67, 2.69, 2.74]}, "guest_Voronoi_volume_A3": 15.6, "largest_move_of_the_host_A": 0.22, "guest_Bader_charge_e": -0.16, "segregation_energy_eV": -0.4}}, {"form": "in place of Si, 2.5 Å from the plane", "such_places_per_nm2": 7.02, "r²SCAN": {"site_without_the_guest": {"neighbours": "8 Si at a mean 2.84 Å and 5 W at a mean 2.64 Å", "Voronoi_volume_A3": 13.9}, "guest_to_neighbours_A": {"W": [2.64, 2.66, 2.72, 2.74, 2.77], "Si": [2.68, 2.7, 2.72, 2.78, 2.8, 3.08, 3.2, 3.26, 3.3]}, "guest_Voronoi_volume_A3": 15.1, "largest_move_of_the_host_A": 0.12, "guest_Bader_charge_e": -0.04, "segregation_energy_eV": -0.4}}, {"form": "in place of Si, 2.0 Å from the plane", "such_places_per_nm2": 7.02, "r²SCAN": {"site_without_the_guest": {"neighbours": "5 Si at a mean 2.57 Å and 5 W at a mean 2.61 Å", "Voronoi_volume_A3": 13.4}, "guest_to_neighbours_A": {"Si": [2.54, 2.7, 2.71, 2.74, 2.74], "W": [2.66, 2.66, 2.7, 2.72, 2.73]}, "guest_Voronoi_volume_A3": 15.0, "largest_move_of_the_host_A": 0.2, "guest_Bader_charge_e": -0.12, "segregation_energy_eV": 0.08}}, {"form": "in place of Si, 3.4 Å from the plane", "such_places_per_nm2": 7.02, "r²SCAN": {"site_without_the_guest": {"neighbours": "5 Si at a mean 2.58 Å and 5 W at a mean 2.60 Å", "Voronoi_volume_A3": 13.2}, "guest_to_neighbours_A": {"W": [2.63, 2.66, 2.67, 2.69, 2.69], "Si": [2.64, 2.68, 2.69, 2.7, 2.73, 3.22, 3.25, 3.26]}, "guest_Voronoi_volume_A3": 14.5, "largest_move_of_the_host_A": 0.18, "guest_Bader_charge_e": -0.05, "segregation_energy_eV": 0.08}}, {"form": "in place of Si, on the plane (the tightest site)", "such_places_per_nm2": 3.51, "r²SCAN": {"site_without_the_guest": {"neighbours": "5 Si at a mean 2.59 Å and 4 W at a mean 2.48 Å", "Voronoi_volume_A3": 13.2}, "guest_to_neighbours_A": {"Si": [2.55, 2.55, 2.71, 2.87, 2.87], "W": [2.57, 2.59, 2.59, 2.59]}, "guest_Voronoi_volume_A3": 15.0, "largest_move_of_the_host_A": 0.16, "guest_Bader_charge_e": -0.18, "segregation_energy_eV": 0.73}}], "lowest_form": {"segregation_energy_eV": {"r²SCAN": -1.18, "PBEsol": -1.2, "RPBE": -1.21}, "agreement": "The methods agree on the sign. In r²SCAN, PBEsol and RPBE the boundary binds the guest. They span 0.03 eV, or 2% of the largest."}, "cohesion": {"method": "The cell is parted at the weakest cut that was found for the clean boundary (others may be as weak) by 13 Å of vacuum, with a dipole correction, and relaxed. The change in the work of separation is the guest's energy on the faces less that in its lowest form at the boundary (Rice and Wang's measure), so a positive one strengthens it and a negative one embrittles it. This is ideal brittle parting, with no plasticity, and it matters only as far as the guest gathers there. r²SCAN relaxed 2 of the potential's forms on the faces.", "lab_check": "Too few measurements could be compared to pass or fail our changes to cohesion in conducting compounds. r²SCAN had the right sign for 0 of 2 guests that mechanical tests find to strengthen NiAl's boundaries, or for 2 of 2 with the guest left where the cut finds it. No other compound was checked.", "with_the_guest_in_its_lowest_form_on_or_just_under_either_face": {"form": "in place of Si, 0.5 Å beyond the outermost plane of a face that ends in Si", "r²SCAN": {"site_without_the_guest": {"neighbours": "2 Si at a mean 2.52 Å and 3 W at a mean 2.58 Å"}, "guest_off_that_site_A": 0.5, "guest_to_neighbours_A": {"W": [2.73, 2.81, 2.96], "Si": [2.78, 2.99]}, "largest_move_of_the_host_A": 0.05, "guest_Bader_charge_e": -0.21, "change_in_work_function_eV": -0.11, "segregation_energy_eV": -3.38}, "change_in_work_of_separation_eV_per_guest": {"r²SCAN": -2.21, "PBEsol": -1.98, "RPBE": -2.01}, "at_this_coverage": {"r²SCAN": {"J_m2": -0.41, "percent_of_the_clean_work": -12.4}}, "agreement": "The methods agree on the sign. In r²SCAN, PBEsol and RPBE it lowers the work of separation of the boundary. They span 0.23 eV, or 10% of the largest."}, "with_the_guest_left_where_that_cut_finds_it": {"form": "in place of Si, 0.4 Å beyond the outermost plane of a face that ends in Si", "r²SCAN": {"site_without_the_guest": {"neighbours": "4 Si at a mean 2.55 Å and 4 W at a mean 2.62 Å"}, "guest_off_that_site_A": 1.33, "guest_to_neighbours_A": {"Si": [2.75, 2.92, 2.92], "W": [2.91, 2.94, 3.02]}, "largest_move_of_the_host_A": 0.09, "guest_Bader_charge_e": -0.07, "change_in_work_function_eV": 0.09, "segregation_energy_eV": -2.59}, "change_in_work_of_separation_eV_per_guest": {"r²SCAN": -1.41, "PBEsol": -1.18, "RPBE": -1.32}, "at_this_coverage": {"r²SCAN": {"J_m2": -0.26, "percent_of_the_clean_work": -7.9}}, "agreement": "The methods agree on the sign. In r²SCAN, PBEsol and RPBE it lowers the work of this parting, which isn't the easiest. They span 0.23 eV, or 16% of the largest."}}, "structure": {"about": "The lowest form at the boundary, relaxed in r²SCAN, in Å, from the guest outwards. The boundary is normal to z.", "cell": [[9.336, 3.967, 0.0], [-2.873, 7.935, 0.0], [0.0, 0.0, 25.862]], "atoms": "Sb 0.00 0.00 0.00; Si 2.34 -1.29 0.00; W 2.44 1.26 0.00; W -1.94 1.08 -1.62; W -1.95 1.08 1.61; W 0.25 -2.75 0.00; Si -1.96 -1.55 1.20; Si -1.96 -1.55 -1.21; Si 0.29 2.52 1.20; Si 0.29 2.51 -1.20; Si 0.97 -1.74 2.47; Si 0.97 -1.74 -2.47; W 1.00 0.84 2.96; W 1.00 0.84 -2.96; Si -1.14 -0.56 3.42; Si -1.14 -0.56 -3.42; Si 3.14 -0.30 2.02; Si 3.14 -0.30 -2.02; Si -2.85 2.73 0.00; W -1.15 -3.13 2.96; W -1.15 -3.13 -2.97; Si -1.17 1.98 3.88; Si -1.17 1.98 -3.88; Si -2.20 -3.95 0.00; Si 2.13 3.99 0.00; Si -4.06 -0.30 -2.02; Si -4.06 -0.30 2.02; Si 3.12 2.25 2.45; Si 3.12 2.25 -2.45; W 3.16 -2.91 1.60; Si -1.89 3.66 2.00; Si -1.89 3.66 -2.00; W 3.16 -2.91 -1.60; Si 1.02 3.40 3.44; Si 1.03 3.40 -3.45; W -4.84 1.26 0.00; Si 4.37 2.74 0.00; Si 1.72 -0.83 4.85; Si 1.72 -0.83 -4.85; W -4.06 -2.92 -1.59; W -4.06 -2.91 1.58; Si -4.07 2.25 2.47; Si -4.07 2.25 -2.47; Si -3.32 -1.99 3.87; Si -3.32 -1.99 -3.88; W -3.32 0.58 4.36; W -3.31 0.58 -4.37; Si 5.33 -1.52 1.22; Si 5.33 -1.52 -1.23; Si -0.45 -2.26 5.27; Si -0.45 -2.26 -5.28; W 1.72 -3.39 4.35; W 1.72 -3.39 -4.36; W -0.44 0.31 5.77; W -0.44 0.31 -5.77; Si 1.71 1.70 5.28; Si 1.71 1.70 -5.28; Si 3.87 -1.99 3.88; Si 3.87 -1.99 -3.88; W 3.87 0.58 4.35; W 3.87 0.58 -4.36; W 3.16 4.80 2.98; W 3.17 4.80 -2.98; Si -3.29 -4.53 3.44; Si -3.29 -4.53 -3.44; Si -3.31 3.13 4.85; Si -3.31 3.13 -4.85; Si -2.59 -1.09 6.24; Si -2.59 -1.09 -6.24; Si -0.44 2.88 6.24; Si -0.44 2.88 -6.25; Si 3.87 3.13 4.85; Si 3.87 3.13 -4.85; W -2.60 -3.65 5.78; W -2.60 -3.65 -5.78; Si -2.60 1.45 6.70; Si -2.60 1.45 -6.71; W 1.71 4.28 5.78; W 1.71 4.28 -5.78; Si 2.43 -2.52 6.70; Si 2.43 -2.52 -6.71; W 2.43 0.05 7.17; W 2.44 0.05 -7.17; Si 0.28 -1.34 7.67; Si 0.29 -1.34 -7.67; Si -5.47 1.71 5.28; Si -5.47 1.71 -5.28; Si 4.59 -1.09 6.24; Si 4.59 -1.09 -6.25; W 0.28 -3.91 7.17; W 0.28 -3.91 -7.17; Si 0.27 1.20 8.09; Si 0.27 1.20 -8.10; Si 4.58 1.45 6.71; Si 4.58 1.45 -6.71; Si 2.44 2.62 7.67; Si 2.44 2.62 -7.67; W -4.75 0.05 7.17; W -4.75 0.05 -7.18; Si -1.88 -2.77 8.10; Si -1.88 -2.77 -8.10; W -1.88 -0.22 8.59; W -1.88 -0.22 -8.59; W 0.28 3.75 8.59; W 0.28 3.75 -8.60; Si -1.87 -5.31 7.67; Si -1.87 -5.31 -7.67; Si -1.87 2.36 9.07; Si -1.87 2.36 -9.07; Si 3.16 -1.61 9.07; Si 3.16 -1.61 -9.07; Si 2.43 5.17 8.10; Si 2.43 5.17 -8.10; Si 0.97 -3.04 9.51; Si 0.97 -3.04 -9.51; W 0.99 -0.47 9.98; W 0.99 -0.47 -9.98; Si 3.13 0.92 9.51; Si -4.02 -1.61 9.07; Si 3.13 0.92 -9.51; Si -4.02 -1.61 -9.08; W 5.31 -0.22 8.59; W 5.31 -0.22 -8.60; Si -4.05 0.93 9.51; Si -4.05 0.93 -9.51; Si -1.12 -1.88 10.49; Si -1.12 -1.88 -10.49; Si 1.03 2.09 10.49; Si 1.03 2.09 -10.49; W -1.17 -4.44 9.98; W -1.17 -4.44 -9.98; Si -1.14 0.66 10.94; Si -1.14 0.66 -10.94; W 3.14 3.50 9.98; W 3.14 3.50 -9.98; W -3.30 -0.70 11.36; W -3.30 -0.70 -11.36; W -1.14 3.26 11.36; W -1.14 3.26 -11.36; Si -3.30 -3.30 10.94; Si -3.30 -3.30 -10.94; Si 1.01 4.63 10.94; Si 1.01 4.63 -10.94; Si 1.70 -2.09 11.72; Si 1.70 -2.09 -11.72; W 3.89 -0.71 11.36; W 3.89 -0.71 -11.36; Si 6.06 -1.88 10.49; Si 6.06 -1.88 -10.49; Si -3.33 1.87 11.72; Si -3.33 1.87 -11.72; Si 3.85 1.87 11.72; Si 3.85 1.87 -11.72; W -0.36 -0.90 12.93; Si -0.18 1.60 12.93; Si 2.05 0.33 12.93; Si -2.34 -2.37 12.93; W 1.80 3.07 12.93; Si -0.10 -3.64 12.93; Si -5.13 0.33 12.93; Si 4.85 -2.37 12.93; W -2.51 -4.87 12.93"}, "run_times": ["relaxations with the learned potential PET-MAD, which propose the guest's sites, 3 runs (81 to 162 atoms): 42 to 377 s each on 16 vCPUs (AMD EPYC).", "r²SCAN relaxation, 15 runs (81 to 162 atoms): 39 to 335 s each on 8 vCPUs (AMD EPYC, Intel Xeon).", "r²SCAN single point, with a search for lower electronic states, in the DFT code, 4 runs (81 atoms): 181 to 266 s each on 8 vCPUs (AMD EPYC).", "PBEsol stresses of the perfect crystal, for its lattice, in the DFT code (3 atoms): 22 s on 16 vCPUs (AMD EPYC).", "PBEsol single point, with a search for lower electronic states, in the DFT code, 4 runs (81 atoms): 87 to 118 s each on 8 vCPUs (AMD EPYC).", "RPBE stresses of the perfect crystal, for its lattice, in the DFT code (3 atoms): 25 s on 16 vCPUs (AMD EPYC).", "RPBE single point, with a search for lower electronic states, in the DFT code, 4 runs (81 atoms): 89 to 165 s each on 8 vCPUs (AMD EPYC).", "r²SCAN single point, with a search for lower electronic states, in the DFT code, 3 runs (162 to 432 atoms): 28 to 51 s each on one H100.", "r²SCAN single point, with a search for lower electronic states, in the DFT code, 6 runs (162 atoms): 261 to 1,036 s each on 16 vCPUs (AMD EPYC, Intel Xeon).", "PBEsol single point, with a search for lower electronic states, in the DFT code (162 atoms): 225 s on 16 vCPUs (AMD EPYC).", "PBEsol single point, with a search for lower electronic states, in the DFT code, 4 runs (162 atoms): 17 to 22 s each on one H200.", "RPBE single point, with a search for lower electronic states, in the DFT code, 3 runs (162 atoms): 15 to 24 s each on one H200.", "RPBE single point, with a search for lower electronic states, in the DFT code, 4 runs (162 to 432 atoms): 19 to 31 s each on one H100.", "r²SCAN single point, with a search for lower electronic states, in the DFT code, 3 runs (162 atoms): 33 to 35 s each on one H200.", "r²SCAN relaxation (432 atoms): 20 s on one H100.", "PBEsol single point, with a search for lower electronic states, in the DFT code, 2 runs (432 atoms): 22 to 29 s each on one H100."]}